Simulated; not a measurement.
{"formula": "Nb", "space_group": "Im-3m", "property": "dilute substitutional solute", "of": {"solute": "Ru"}, "method": {"name": "r²SCAN supercell, relaxed in a fixed cell and corrected for its strain", "program": "dft", "known_error": "In pure non-magnetic metals, plain r²SCAN missed 22 measured heats of solution by 0.13 eV on average and up to 0.5, 32 changes of volume by 0.6 Å³ and up to 3.8, with transition metals' the worst, and 18 bindings with a vacancy by 0.07 eV and up to 0.2, and all three heats at saturation were 0.3 to 0.7 eV too high."}, "notes": ["One atom of Ru took the place of one of Nb in a supercell of 54 atoms that repeats every 9.9 Å, and the atoms were relaxed in the fixed cell.", "No site between the atoms was calculated. Each relaxation kept its starting symmetry, so a lower form with less would have been missed. Zero-point motion and the entropy of vibrations are left out."], "structure": {"cell": {"a": 3.302}, "sites": [["Nb", "2a", 0, 0, 0]], "relaxed_in": "r²SCAN", "starting_structure": "a measured one from the Crystallography Open Database"}, "values": {"replaces": "Nb", "heat_of_solution_from_its_element_eV": -1.08, "heat_of_solution_at_saturation_eV": 0.09, "change_of_volume_Å3_per_solute_atom": -5.7, "strongest_binding_with_a_neighbouring_vacancy_eV": 0.28}, "ground_state": {"method": "r²SCAN", "program": "dft", "energy_above_hull_meV_per_atom": 0, "magnetic_order": "none"}, "notes_on_the_results": {"notes": ["Its heat of solution is −1.08 eV, counted from hcp Ru (space group P6_3/mmc), so dissolving it gives off heat. At saturation the heat is 0.09 eV, with a chemical potential, counted from the element at 0 K, of −1.17 eV for Ru, in equilibrium with solid Nb₈Ru from OQMD. The higher that is, the less dissolves.", "Relaxing moves the nearest atoms: 14 Nb by 0.03 Å inwards on average. By the cell's stress and the host's bulk modulus, each atom of Ru would shrink the crystal by 5.7 Å³, or 32% of a mean atom's volume. For the fixed cell's strain, 0.01 eV has been taken off its energy there. The Ru has next to no moment.", "Its binding energy with a vacancy of Nb at 3.30 Å is 0.28 eV, so they attract. There the Ru moves 0.03 Å away from the empty site. With other neighbours it is −0.07 eV for Nb at 2.86 Å. Each is counted from the solute and the vacancy in cells of their own, with every cell corrected for its strain."]}, "run_times": {"this_property": ["Choice of a supercell: 4 s on 16 vCPUs (AMD EPYC).", "r²SCAN single point, 3 runs (1 atom, 6,912 k-points): 3 to 5 s each on 4 vCPUs (AMD EPYC), summing to 12 s.", "r²SCAN single point, 8 runs: from 23 s (53 atoms, 3×3×3 k-mesh, spin-polarised) to 90 s (53 atoms, 128 k-points) on 16 vCPUs (AMD EPYC), summing to 6.8 min.", "r²SCAN relaxation in a fixed cell, 8 runs (3×3×3 k-mesh): from 15 s (54 atoms, 3 steps) to 67 s (53 atoms, 8 steps) on 16 vCPUs (AMD EPYC), summing to 4.4 min.", "Together these used 3.0 vCPU-hours.", "Its runs, timed or not, include those on the perfect crystal, but not any shared ones behind its elements' energies and its competing phases."]}}